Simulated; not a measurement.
{"formula": "MgCuGe", "space_group": "I4/mmm", "property": "electric field gradients and quadrupole couplings", "method": {"name": "r²SCAN", "program": "dft", "known_error": "In our tests on 74 crystals, 83 quadrupole couplings of various elements lay typically 10% from the measured ones, and within 25% four times in five, though small ones can be far off."}, "notes": ["The gradients are for atoms at rest. Vzz is the tensor's principal value of largest size. A coupling is the size of eQVzz/h, for the isotope's tabulated quadrupole moment Q (Stone, IAEA, INDC(NDS)-0833, 2021)."], "caution": "Some of these results are doubtful; see the notes after them.", "values": {"sites": {"Mg": {"Vzz_1e21_V_per_m2": -0.86, "asymmetry": 0.0, "isotope": "25Mg", "quadrupole_coupling_size_MHz": 4.13, "highest_NQR_line_MHz": 1.24}, "Cu": {"Vzz_1e21_V_per_m2": -1.13, "asymmetry": 0.12, "Vzz_axis": "at right angles to c", "isotope": "63Cu", "quadrupole_coupling_size_MHz": 6.0, "highest_NQR_line_MHz": 3.01}, "Ge": {"Vzz_1e21_V_per_m2": 2.39, "asymmetry": 0.0, "isotope": "73Ge", "quadrupole_coupling_size_MHz": 11.3, "highest_NQR_line_MHz": 1.88}}}, "structure": {"cell": {"a": 3.985, "c": 12.432}, "sites": [["Mg", "4e", 0, 0, 0.158], ["Cu", "4c", 0, 0.5, 0], ["Ge", "4e", 0, 0, 0.3781]], "relaxed_in": "r²SCAN", "starting_structure": "a calculated one from the Alexandria database"}, "ground_state": {"method": "r²SCAN", "program": "dft", "energy_above_hull_meV_per_atom": 35, "magnetic_order": "none"}, "notes_on_the_results": {"notes": ["At Cu, a coarser mesh of k-points changes the gradient by 9%.", "Among the atoms of Cu, Vzz lies along 2 different directions.", "By Löwdin's projections, Cu's d orbitals hold 9.73 electrons, and dxy + dx²−y² − (dxz + dyz)/2 − dz² is +0.06, with z along the axis of Vzz. These counts move charge from anions to cations, so they compare only between sites with like neighbours, and to about 0.03 electron. A positive imbalance makes Vzz more positive, but uneven p orbitals, which aren't counted, often outweigh it.", "At Mg and Ge, a coarser mesh of k-points may change the gradient by up to a quarter, or by 0.04 × 10²¹ V/m² where it is small.", "The remaining notes are on the crystal's structure and ground state.", "Another structure of this formula, one from Alexandria in space group P4/nmm, lies 28 meV per atom below the crystal."]}, "run_times": {"this_property": ["r²SCAN single point with electric field gradients (6 atoms, 3,969 k-points): 10 s on 16 vCPUs (AMD EPYC).", "r²SCAN single point with electric field gradients (6 atoms, 1,944 k-points): 19 s on 4 vCPUs (Intel Xeon).", "r²SCAN single point (6 atoms, 972 k-points): 19 s on 4 vCPUs (Intel Xeon).", "Together these used 5.2 vCPU-minutes."]}}